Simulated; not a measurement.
{"formula": "Cs3Np3ZrS8", "space_group": "R-3m", "property": "band gap", "method": {"name": "HSE06, without phonons or spin–orbit coupling", "program": "dft", "known_error": "We have no test on such magnets, and in our tests on four magnetic dioxides of actinides HSE06 missed the measured gap by 0.3 eV on average."}, "notes": ["HSE06 with spin–orbit coupling isn't set up here for magnets.", "Spin–orbit coupling, which is left out, splits a partly filled f shell, and may change this gap markedly.", "The remaining notes are on the crystal's structure and ground state.", "A partly filled 5f shell has several states in r²SCAN, and a calculation can end in one that is up to 0.1 eV per atom above the lowest, with another gap and another ranking of the magnetic orders.", "The ground state's moments on neptunium are the spins alone, without the orbital moments that spin–orbit coupling brings. The real moments on neptunium, and their order, may be quite different, or they may vanish.", "r²SCAN puts the filled 5f levels of neptunium too high and the empty ones too low, so the real gap may be much wider than r²SCAN's.", "r²SCAN+rVV10 can choose the wrong magnetic order, or give one to a crystal that really has none."], "caution": "The crystal's structure or ground state is in some doubt; see the notes after the results.", "structure": {"cell": {"a": 8.112, "c": 24.395}, "sites": [["Cs", "9d", 0.5, 0, 0.5], ["Np", "9e", 0.5, 0, 0], ["Zr", "3a", 0, 0, 0], ["S", "6c", 0, 0, 0.2716], ["S", "18h", 0.1556, 0.8444, 0.0588]], "relaxed_in": "r²SCAN+rVV10", "starting_structure": "a calculated one from the Alexandria database"}, "values": {"band_gap_eV": 0.87, "gap_type": "direct", "valence_top_at": "Γ", "conduction_bottom_at": "Γ", "least_direct_gap_eV": 0.87, "band_gap_with_spin_orbit_eV": null}, "ground_state": {"method": "r²SCAN+rVV10", "program": "dft", "energy_above_hull_meV_per_atom": 21, "band_gap_eV": 0.13, "band_gap_with_spin_orbit_eV": 0.0, "magnetic_order": "ferromagnetic", "kind_of_order_is_decided_in_this_method": false}, "notes_on_the_results": {"notes": ["Both edges belong to the majority spin.", "The remaining notes are on the crystal's structure and ground state.", "The magnetic order is undecided, since the lowest states are too close to rank with confidence.", "The gap depends on the order: in r²SCAN+rVV10 and on the same k-points, another state, with opposed spins and no net moment, has a gap that is 0.10 eV wider."]}, "run_times": {"this_property": ["HSE06 single point with band energies, 3 runs (15 atoms, 16 k-points, spin-polarised): from 6.2 min (bands at 2 k-points) to 12 min (bands at 3 k-points) on 16 vCPUs (Intel Xeon), summing to 26 min.", "PBEsol+U single point, 3 runs (15 atoms, 9 k-points, spin-polarised): 25 s to 3.9 min each on 4 vCPUs (Intel Xeon), summing to 5.4 min.", "PBEsol+U search for the lowest filling of the orbitals (15 atoms, 9 k-points, spin-polarised, light settings): 3.7 min on 4 vCPUs (Intel Xeon).", "Together these used 7.6 vCPU-hours."]}}